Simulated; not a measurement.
{"formula": "La3Al", "space_group": "Pm-3m", "property": "electron–phonon coupling and superconductivity", "method": {"name": "Harmonic phonons and their coupling to the electrons by linear response in r²SCAN, without spin–orbit coupling, and then the isotropic Eliashberg equations, with an assumed μ* of 0.13, the conventional value (arXiv:cond-mat/9604124), which we take at the phonons' root mean square energy", "program": "dft", "known_error": "In our tests on 39 superconductors it gave 0.3 to 5.5 times the measured transition temperature, and typically 1.3 times, on 20 its λ was typically 1.5 times the value inferred from experiment, and a few metals that hardly superconduct, or don't, got transitions of up to 12 K."}, "notes": ["The mesh of phonons stands for a supercell 15 Å wide. The electrons' smearing of 0.4 eV, with which the phonons were calculated, can hide a weak charge-density wave. For the sums over the Fermi surface, the phonons and their coupling were interpolated onto a much denser mesh.", "Our own script gets the gap at 0 K, which is Δ and not 2Δ, from the isotropic transition by Mitrović's fit, the coherence length from that gap, and the penetration depth from λ and the plasma energy, as means over directions for a crystal without defects.", "The remaining notes are on the crystal's structure and ground state.", "A real form can lie above another if it is made at high pressure or temperature. DFT can also misrank two forms, as r²SCAN puts rutile above anatase, and hcp Co above bcc."], "caution": "Some of these results are doubtful; see the notes after them.", "values": {"electron_phonon_coupling_lambda": 2.9, "lambda_by_the_element_that_moves": {"La": 2.76, "Al": 0.13}, "three_lowest_branches_share_of_lambda_percent": 49, "most_strongly_coupled_share_of_the_zone_that_gives_half_of_lambda_percent": 39, "superconducting_temperature_K": 16, "superconducting_temperature_at_other_mu_star_K": {"0.10": 17, "0.16": 14}, "superconducting_temperature_anisotropic_K": 16, "superconducting_temperature_by_mcmillans_formula_K": 12, "superconducting_temperature_by_allen_and_dynes_formula_K": 16, "superconducting_gap_meV": 3.5, "gap_spread_percent": 17, "london_penetration_depth_nm": 94, "coherence_length_nm": 5.3, "sommerfeld_coefficient_with_phonon_enhancement_mJ_per_K2_per_mol_of_formula_units": 62, "states_of_both_spins_at_fermi_level_per_eV_per_atom": 1.69, "plasma_energy_eV": 4.2, "root_mean_square_fermi_speed_1e6_m_per_s": 0.35, "coupling_weighted_logarithmic_mean_phonon_energy_meV": 6.3, "coupling_weighted_root_mean_square_phonon_energy_meV": 7.8, "lambda_times_mean_square_phonon_energy_meV2": 180, "phonon_energy_below_which_half_of_lambda_lies_meV": 6.0, "highest_phonon_energy_meV": 23}, "measured": ["The measured electron–phonon coupling is 0.88, by McMillan's formula from the critical temperature, on a single crystal (Tu et al., arXiv:2509.22559, 2025).", "The measured superconducting critical temperature is about 6.06 K, by heat capacity, on a single crystal (Tu et al., arXiv:2509.22559, 2025).", "The coupling isn't measured directly. It is fitted to a tunnelling spectrum, or worked out from the critical temperature with an assumed Coulomb repulsion.", "Measured: electron–phonon coupling constant 0.88 (single crystal, by McMillan's formula, McMillan equation)."], "structure": {"cell": {"a": 4.985}, "sites": [["La", "3c", 0, 0.5, 0.5], ["Al", "1a", 0, 0, 0]], "relaxed_in": "r²SCAN", "starting_structure": "a calculated one from the Materials Project"}, "ground_state": {"method": "r²SCAN", "program": "dft", "energy_above_hull_meV_per_atom": 39, "magnetic_order": "none"}, "notes_on_the_results": {"notes": ["The density of states is averaged over much less than 0.1 eV, and a mean over that range differs from it.", "The anisotropic transition temperature is from equations that let the gap vary over the Fermi surface, and follow the density of states away from the Fermi level. At a quarter of that temperature, the middle 90% of the states at the Fermi level have gaps of 3.35 to 3.97 meV, a spread of 17% of their mean.", "With an eighth of the points on the mesh for the Fermi surface, λ comes out within 1%, and the transition within 0.1 K. The full mesh's density of states is within 3% of the converged one. The phonons' own mesh wasn't refined. The phonons were calculated directly at none of the wavevectors that would double the primitive cell, so an instability there could be missed.", "Its λ is over 1.3, and one so large is often overstated. In our test, three compounds with one got about two to four times the λ that measurements give. The Fermi level lies on a narrow peak, where the density of states is 42% above its mean over about 0.2 eV either way. The smeared phonons don't feel that peak, and scattering would wash it out, so λ may be too high. Spin fluctuations are left out, and if they are strong here they would lower the transition, or remove it.", "The remaining notes are on the crystal's structure and ground state.", "The crystal lies 39 meV per atom above another structure of this formula, one from the Materials Project in space group P6_3/mmc."]}, "run_times": {"this_property": ["r²SCAN single point (4 atoms, 5×5×5 k-mesh): 5 s on 4 vCPUs (AMD EPYC).", "r²SCAN relaxation (4 atoms, 500 k-points, 2 steps): 9 s on 4 vCPUs (AMD EPYC).", "r²SCAN relaxation (4 atoms, 13×13×13 k-mesh, 2 steps): 6 s on 16 vCPUs (AMD EPYC).", "r²SCAN DFPT electron–phonon coupling with its ground state, Boltzmann resistivity and Eliashberg equations (4 atoms, 9×9×9 k-mesh, 3×3×3 q-mesh, 20×20×20 fine k- and q-mesh): 4.9 min on 16 vCPUs (AMD EPYC).", "Together these used 81 vCPU-minutes."]}}